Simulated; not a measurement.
{"formula": "AgGaS2", "space_group": "Pna2_1", "property": "point defect", "of": {"defect": "Co on Ga's site"}, "method": {"name": "HSE06 supercell at one k-point, with the atoms held where r²SCAN left them after a search in PBEsol, and corrected for its size", "program": "VASP 6.6.1, with our DFT code for the band gap and the permittivities, and pydefect 0.10.1 for the correction", "known_error": "Twelve levels of V to Ni in five semiconductors, none an oxide or halide, lay 0.2 eV too near the valence band on average and up to 0.75."}, "notes": ["Charges from +2 to −2 were calculated, in a supercell of 64 atoms whose images lie 12.3 Å apart. There, at one mean-value k-point, away from Γ, VASP relaxed 23 defect structures with PBEsol, and then, with r²SCAN, the best at each charge that the defect held. A relaxation stops, often at its first step in the second functional, once it is predicted to gain under 4 meV more in the first or 8 meV in the second, and that gain is counted. One that runs out of steps may have up to 50 meV left. The size correction (after Kumagai and Oba) uses a static permittivity of 8.7 to 9.1 by axis.", "VASP then ran HSE06 on four of the defect's structures and on the perfect cell, with the atoms held. Those are the states that were stable in r²SCAN or might become so, with any other spin that lay lowest in PBEsol but that neither of the two could hold, and the hybrid hasn't tested any other charge. The valence-band top is the perfect cell's highest level, moved by r²SCAN's step from its k-point to the true top, and the gap of 2.4 eV is HSE06's by our DFT code.", "Where Co has a partly filled d or f shell, its levels are less sure, since its structures and spins come from semilocal functionals, and a hybrid too can misplace such a shell.", "An electron that might trap itself beside it wasn't sought. Only the nearest neighbours are listed, so longer bonds may be left out.", "The remaining notes are on the crystal's structure and ground state.", "r²SCAN puts Cu's and Ag's filled d levels too high, so such a compound's gap is typically 0.6 to 1.1 eV too narrow, and can close."], "caution": "Some of these results are doubtful; see the notes after them.", "structure": {"cell": {"a": 6.631, "b": 8.043, "c": 6.478}, "sites": [["Ag", "4a", 0.0856, 0.1263, 0], ["Ga", "4a", 0.0689, 0.6261, 0.008], ["S", "4a", 0.0589, 0.6083, 0.6545], ["S", "4a", 0.1001, 0.1404, 0.6097]], "relaxed_in": "r²SCAN", "starting_structure": "a guess, made by putting other elements into another crystal's structure, and relaxing or resizing it with learned potentials"}, "values": {"host_band_gap_eV": 2.38, "stable_charges": [0, -1], "transition_levels": [{"charges": "0/-1", "above_valence_band_eV": 0.35, "below_conduction_band_eV": 2.04}]}, "ground_state": {"method": "r²SCAN", "program": "our DFT code", "energy_above_hull_meV_per_atom": 0, "magnetic_order": "none"}, "notes_on_the_results": {"notes": ["As the Fermi level rises through the gap, the defect's charge goes from 0 to −1. (0/−1) lies 0.35 eV above the valence-band top and 2.04 eV below the conduction-band bottom. No positive state was found to be stable in the gap.", "Counting from the valence-band top, the study from r²SCAN's energies, in the same gap, has (+1/0) at 0.24 eV; (0/−1) at 0.96 eV.", "At a charge of 0, with four unpaired electrons and 76% of the atoms' spin on one Co, it has 4 S at 2.24 Å, where Ga had 4 S at 2.29 Å. At a charge of −1, with three unpaired electrons and 91% of the atoms' spin on one Co, it has 4 S at 2.26 to 2.29 Å, where Ga had 4 S at 2.29 Å.", "In HSE06 some of the charge is in a band at a charge of +1, so that state is left out.", "Another form of this crystal is 3 meV per atom lower, so this one may be unstable to a distortion that this supercell can't hold."]}, "run_times": {"this_property": ["Our DFT code, r²SCAN single point (16 atoms, 36 k-points): 17 s on 4 vCPUs (AMD EPYC).", "Our DFT code, HSE06 single point with band energies (16 atoms, 36 k-points, bands at 1 k-point): 1.8 min on 16 vCPUs (AMD EPYC).", "Our DFT code, r²SCAN single point with band energies (16 atoms, 64 k-points, bands at 4 k-points): 21 s on 4 vCPUs (AMD EPYC).", "Our DFT code, r²SCAN DFPT Γ-point phonons, permittivity and Born charges with their ground state (16 atoms, 48 k-points, further k-points of its own for the field's response): 1.9 min on 16 vCPUs (AMD EPYC).", "pydefect, finite-size charge corrections, 29 runs: 2 s each on 4 vCPUs, summing to 58 s.", "Its runs, timed or not, include those on the perfect crystal, and the semilocal search for the defect's structures."]}}